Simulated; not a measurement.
{"formula": "Tm2Ti2O7", "space_group": "Fd-3m", "property": "refractive index and optical absorption", "method": {"name": "r²SCAN by independent particles, moved to HSE06's gap, without excitons, local fields, phonons or spin–orbit coupling", "program": "our DFT code"}, "notes": ["The 4f electrons of Tm are held in the core, so every transition from or to them is missing, and the real crystal can absorb light below these onsets.", "The onsets share the error of HSE06's gap. In our tests on 35 oxides of early transition metals to which it gave over 4 eV, HSE06's gap was always wider than the measured one, mostly an edge of absorption, by 1.0 eV on average.", "The remaining notes are on the crystal's structure and ground state.", "A real form can lie above another if it is made at high pressure or temperature. DFT can also misrank two forms, as r²SCAN puts rutile above anatase, and hcp Co above bcc.", "Tm is calculated as trivalent, with its 4f electrons held in the core, so their moment and levels are left out. Its PAW file is pslibrary's, regenerated with an added f projector that was set by agreement with VASP.", "Tm's empty 4f level may really lie below the conduction band, and narrow the gap.", "The gap in r²SCAN is usually too narrow, unless a real 4f level lies inside it."], "structure": {"origin_choice": 2, "cell": {"a": 9.996}, "sites": [["Tm", "16c", 0, 0, 0], ["Ti", "16d", 0.5, 0.5, 0.5], ["O", "8a", 0.125, 0.125, 0.125], ["O", "48f", 0.4176, 0.125, 0.125]], "relaxed_in": "r²SCAN", "starting_structure": "a calculated one from the Materials Project"}, "values": {"refractive_index_at_long_wavelengths": 2.18, "electronic_permittivity": 4.76, "refractive_index_at_589_nm": 2.25, "abbe_number": 25, "onset_of_direct_absorption_at_1_per_μm_eV": 4.48, "onset_above_band_gap_eV": 0.07, "onset_of_direct_absorption_at_10_per_μm_eV": 4.72, "direct_absorption_at_589_nm_per_μm": 0, "efficiency_of_an_ideal_solar_cell_0.5_μm_thick_by_direct_absorption_percent": 0.0}, "ground_state": {"method": "r²SCAN", "program": "our DFT code", "energy_above_hull_meV_per_atom": 16, "magnetic_order_without_4f_moments": "none"}, "notes_on_the_results": {"notes": ["Every transition is moved up by 1.21 eV, which makes the least direct gap 4.42 eV, as in HSE06. That is also its band gap, to within 0.02 eV.", "The transition across r²SCAN's least direct gap, at Γ, is forbidden or nearly so: its Kane energy 2|p|²/m is under 0.01 eV. The first transition at that point whose mean Kane energy is 1 eV or more lies 0.06 eV higher.", "Up to 11 eV, the mean ε₂, smoothed, has peaks of 6.2 at 5.4 eV, 6.1 at 5.9 eV, 6.4 at 8.4 eV and 5.3 at 10.2 eV.", "The remaining notes are on the crystal's structure and ground state.", "The crystal lies 16 meV per atom above another structure of this formula, one from the Materials Project in space group P2_1."], "on_the_method": {"known_error": "We have no test with 4f electrons held in the core, and in our tests on 54 other crystals with direct gaps over 1.2 eV, it missed the refractive index measured below the gap by 3% on average."}}, "run_times": {"this_property": ["Our DFT code, HSE06 single point with band energies (22 atoms, 3×3×3 k-mesh, bands at 3 k-points): 67 s on 16 vCPUs (AMD EPYC).", "Our DFT code, r²SCAN single point with independent-particle optics, 2 runs (22 atoms, 4×4×4 k-mesh): 13 s (1 k-point for the optics, 73 empty bands) and 2.4 min (98 empty bands) on 4 vCPUs (AMD EPYC).", "Together these used 28 vCPU-minutes."]}}